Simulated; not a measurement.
{"subject": "Diffusion of Ag in place of Si, with one Si vacancy, along the Σ5 (210)[001] symmetric tilt boundary of NiSi2 (fluorite)", "series": ["Vacancies, alone or with a guest, diffusing along the Σ5 (210)[001] symmetric tilt boundary of NiSi2 (fluorite), in which the moving element changes", "Diffusion of Ag in place of Si, with one Si vacancy, along grain boundaries of NiSi2 (fluorite), in which the boundary changes"], "method": "Plane-wave PAW r²SCAN, at a cutoff of 480 eV, with no spin–orbit coupling, zero-point energy, tunnelling or entropy. The periodic cell has 252 sites and one defect, 10.8 Å from its images. Its size is fixed, as are the atoms at its second boundary, 12.9 Å away. The perfect crystal's cell has 96 sites, and meshes that are about as dense. The perfect crystal's lowest form was also relaxed in r²SCAN in a cell of 324 sites. That changes its lowest energy by -0.11 eV in r²SCAN, and the segregation energies count from there. PBEsol and RPBE take r²SCAN's change. The perfect crystal's barriers are still the smaller cell's. A learned potential proposed the defect's forms and the hops between them, some of several atoms at once, within about 4.5 Å of the boundary. An optimiser of ours then relaxed on r²SCAN's forces the forms that might be lowest, and the forms and saddles of the lowest routes, aiming at 0.03 eV/Å, on 3 k-points and with a Gaussian smearing of 0.25 eV. Those runs had no spin. It passed by those of the host's hops that the potential, corrected by the case's DFT results, put about 0.3 eV or more under their route's top. Hops in which atoms pass from site to site in a ring round the cell, or that take an antisite about half its width from the rest of the defect, were left out. Each relaxed hop was traced from end to end, in steps that move no atom by more than about 1 Å, so a short one may have no points but its ends and its top. No frequencies were calculated. Each energy is a single point on 19 k-points, with a search for lower electronic states, extrapolated from a smearing of 0.15 eV. There the program solves a few k-points and interpolates to the rest, and the search's trials take a coarser mesh. The other methods are such single points on r²SCAN's deciding structures, on 19 k-points, scaled to their own volume of NiSi2: PBEsol (360 eV, lengths × 1.0007) and RPBE (360 eV, lengths × 1.0174). Lengths, charges and moments are r²SCAN's. A route is a chain of hops that carries Ag on without end, at least partly along the named direction, and its migration barrier is its highest point over that defect's lowest form. A guest and its vacancy or extra atom travel together, within about half the cell's width, so routes on which they part are left out. Of the host's atoms only Si was sent from site to site, so forms and routes with antisites weren't sought, though any that turned up count. They could raise or lower the barrier. Each migration barrier counts from the lowest state in its own cell, so where the boundary binds the mover it can have a higher one than the crystal and still carry more.", "known_errors": "In random cases without a gap, a second search, twice as hard and on another potential, changed the easiest direction's value by 0.03 eV on average (2% of the mean value), and by over 0.1 eV in 4 of 32, and the other direction's by 0.02 eV on average (1% of the mean value), and by over 0.1 eV in 3 of 32. In tests, mostly of metals' grain boundaries, a new search in a cell of about twice the area changed the easiest direction's value by 0.15 eV on average (8% of the mean value), and by over 0.1 eV in 7 of 12, and the other direction's by 0.13 eV on average (6% of the mean value), and by over 0.1 eV in 3 of 11. One ordered boundary or interface at 0 K isn't a real one, which is more disordered and has many routes. ", "lab_check": "Too few measurements could be compared to pass or fail our migration barriers in conducting compounds. The mean error of r²SCAN was 1.56 eV for 3 loosely measured activation energies of guests in films of TiN (205% of their size, with all of ours too high). Such measurements disagree widely, and a film may have open gaps between its grains.", "clean_boundary": {"method": "r²SCAN", "crystal": "fluorite", "sigma": 5, "disorientation_deg": 36.87, "energy_J_m2": 0.953, "excess_volume_A": 0.22, "roomiest_hole_radius_A": 2.45, "roomiest_hole_radius_in_the_bulk_A": 2.33, "repeat_in_coincidence_cells": 2, "found_by": "A search of 6,243 trials on interatomic potentials, ranked by the learned PET-MAD, varied the grains' slide, the boundary's number of atoms and its repeat, at the crystal's composition. r²SCAN relaxed the lowest candidates, and this is the lowest of those that ended soundly, or the simplest that ties with it. Another form lies within 3% of its energy.", "parted_faces": "That work of separation is to the faces that its cut leaves. "}, "in_the_perfect_crystal": [{"defect": "Ag in place of Si, with one Si vacancy", "searched": {"PET-MAD": {"starts": 105, "forms": 9, "paths": 12}, "r²SCAN": {"forms": 5, "paths": 2}}, "forms": [{"form": "A", "Ag": {"neighbours_A": {"Ni": [2.53, 2.53, 2.53, 2.53], "Si": [2.65, 2.66, 2.66, 2.66, 2.66, 2.66]}, "next_atom_beyond_those_A": 3.83, "Voronoi_volume_A3": 14.9, "from_the_nearest_Si_site_A": 0.01, "Bader_charge_e": -0.15}, "emptiest_Si_site_before_it_was_emptied": {"neighbours_A": {"Ni": [2.33, 2.33, 2.33, 2.33], "Si": [2.69, 2.69, 2.69, 2.69, 2.69, 2.69]}, "next_atom_beyond_those_A": 3.81, "Voronoi_volume_A3": 14.0}, "nearest_atom_to_that_site_now_A": 2.42, "Ag_to_that_A": 6.59, "over_the_lowest_form_eV": {"r²SCAN": 0.0}}, {"form": "B", "Ag": {"neighbours_A": {"Ni": [2.53, 2.53, 2.53, 2.53], "Si": [2.66, 2.66, 2.67, 2.67, 2.67, 2.67]}, "next_atom_beyond_those_A": 3.82, "Voronoi_volume_A3": 15.0, "from_the_nearest_Si_site_A": 0.01, "Bader_charge_e": -0.15}, "emptiest_Si_site_before_it_was_emptied": {"neighbours_A": {"Ni": [2.33, 2.33, 2.33, 2.33], "Si": [2.69, 2.69, 2.69, 2.69, 2.69, 2.69]}, "next_atom_beyond_those_A": 3.81, "Voronoi_volume_A3": 14.0}, "nearest_atom_to_that_site_now_A": 2.42, "Ag_to_that_A": 4.66, "over_the_lowest_form_eV": {"r²SCAN": 0.01}}, {"form": "C", "Ag": {"neighbours_A": {"Ni": [2.52, 2.52, 2.52, 2.52], "Si": [2.66, 2.66, 2.66, 2.67, 2.67, 2.67]}, "next_atom_beyond_those_A": 3.82, "Voronoi_volume_A3": 15.0, "from_the_nearest_Si_site_A": 0.01, "Bader_charge_e": -0.15}, "emptiest_Si_site_before_it_was_emptied": {"neighbours_A": {"Ni": [2.33, 2.33, 2.33, 2.33], "Si": [2.69, 2.69, 2.69, 2.69, 2.69, 2.69]}, "next_atom_beyond_those_A": 3.81, "Voronoi_volume_A3": 14.0}, "nearest_atom_to_that_site_now_A": 2.42, "Ag_to_that_A": 6.02, "over_the_lowest_form_eV": {"r²SCAN": 0.08}}, {"form": "D", "Ag": {"neighbours_A": {"Ni": [2.51, 2.52, 2.53, 2.53], "Si": [2.64, 2.67, 2.67, 2.67, 2.67, 2.69]}, "next_atom_beyond_those_A": 3.81, "Voronoi_volume_A3": 15.0, "from_the_nearest_Si_site_A": 0.02, "Bader_charge_e": -0.14}, "emptiest_Si_site_before_it_was_emptied": {"neighbours_A": {"Ni": [2.33, 2.33, 2.33, 2.33], "Si": [2.69, 2.69, 2.69, 2.69, 2.69, 2.69]}, "next_atom_beyond_those_A": 3.81, "Voronoi_volume_A3": 14.0}, "nearest_atom_to_that_site_now_A": 2.35, "Ag_to_that_A": 3.81, "over_the_lowest_form_eV": {"r²SCAN": 0.24}}, {"form": "E", "Ag": {"neighbours_A": {"Ni": [2.52, 2.52, 2.55, 2.56], "Si": [2.65, 2.65, 2.65, 2.65, 2.8]}, "next_atom_beyond_those_A": 3.68, "Voronoi_volume_A3": 16.8, "from_the_nearest_Si_site_A": 0.1, "Bader_charge_e": -0.09}, "emptiest_Si_site_before_it_was_emptied": {"neighbours_A": {"Ni": [2.33, 2.33, 2.33, 2.33], "Si": [2.69, 2.69, 2.69, 2.69, 2.69, 2.69]}, "next_atom_beyond_those_A": 3.81, "Voronoi_volume_A3": 14.0}, "nearest_atom_to_that_site_now_A": 2.42, "Ag_to_that_A": 2.59, "over_the_lowest_form_eV": {"r²SCAN": 0.39}}], "main_hops": [{"hop": 1, "between_forms": ["E", "E"], "atoms_that_move_A": [["Ag", 2.49]], "Ag_at_the_top": {"neighbours_A": {"Ni": [2.38, 2.38]}, "next_atom_beyond_those_A": 2.72, "Voronoi_volume_A3": 18.3, "Bader_charge_e": 0.08}, "top_over_its_two_ends_eV": {"r²SCAN": [0.82, 0.82]}, "top_over_the_lowest_form_eV": {"r²SCAN": 1.21}}, {"hop": 2, "between_forms": ["D", "E"], "atoms_that_move_A": [["Si", 2.55]], "Si_at_the_top": {"neighbours_A": {"Ni": [2.13, 2.16]}, "next_atom_beyond_those_A": 2.64, "Voronoi_volume_A3": 17.6, "Bader_charge_e": 0.65}, "top_over_its_two_ends_eV": {"r²SCAN": [1.13, 0.99]}, "top_over_the_lowest_form_eV": {"r²SCAN": 1.37}}], "lowest_route_in_any_direction": {"hops_in_a_repeat": 10, "repeat_A": 5.38, "highest_hop": 2, "migration_barrier_eV": {"r²SCAN": 1.37, "PBEsol": 1.28, "RPBE": 1.18}}}], "at_the_boundary": [{"defect": "Ag in place of Si, with one Si vacancy", "searched": {"PET-MAD": {"starts": 684, "forms": 394, "paths": 548}, "r²SCAN": {"forms": 30, "paths": 19, "further_tops_looked_at": 17}}, "forms": [{"form": "A", "Ag": {"height_A": 0.36, "neighbours_A": {"Si": [2.52, 2.61, 2.88, 3.14, 3.18], "Ni": [2.59, 2.73, 2.75, 3.06]}, "next_atom_beyond_those_A": 3.49, "Voronoi_volume_A3": 19.9, "from_the_nearest_Si_site_A": 1.58, "Bader_charge_e": 0.05}, "emptiest_Si_site_before_it_was_emptied": {"height_A": 1.02, "neighbours_A": {"Ni": [2.29, 2.31, 2.47], "Si": [2.35, 2.47, 2.63, 2.66]}, "next_atom_beyond_those_A": 3.04, "Voronoi_volume_A3": 15.1}, "nearest_atom_to_that_site_now_A": 2.26, "Ag_to_that_A": 2.47, "host_atoms_well_off_their_sites": 1, "over_the_lowest_form_eV": {"r²SCAN": 0.0}}, {"form": "B", "Ag": {"height_A": 0.71, "neighbours_A": {"Si": [2.55, 2.72, 2.92, 3.01, 3.09, 3.12, 3.23], "Ni": [2.62, 2.71, 2.76]}, "next_atom_beyond_those_A": 3.39, "Voronoi_volume_A3": 19.4, "from_the_nearest_Si_site_A": 0.65, "Bader_charge_e": 0.07}, "emptiest_Si_site_before_it_was_emptied": {"height_A": 1.02, "neighbours_A": {"Ni": [2.29, 2.31, 2.47], "Si": [2.35, 2.47, 2.63, 2.66]}, "next_atom_beyond_those_A": 3.04, "Voronoi_volume_A3": 15.1}, "nearest_atom_to_that_site_now_A": 2.23, "Ag_to_that_A": 3.2, "host_atoms_well_off_their_sites": 1, "over_the_lowest_form_eV": {"r²SCAN": 0.06}}, {"form": "C", "Ag": {"height_A": 0.18, "neighbours_A": {"Si": [2.54, 2.63, 2.68, 2.78, 2.98, 3.13, 3.23], "Ni": [2.57, 2.77, 2.83, 3.05]}, "next_atom_beyond_those_A": 3.57, "Voronoi_volume_A3": 17.6, "from_the_nearest_Si_site_A": 0.72, "Bader_charge_e": -0.01}, "emptiest_Si_site_before_it_was_emptied": {"height_A": 0.28, "neighbours_A": {"Ni": [2.3, 2.31, 2.4, 2.43], "Si": [2.48, 2.48, 2.64, 2.75, 2.79]}, "next_atom_beyond_those_A": 3.32, "Voronoi_volume_A3": 13.9}, "nearest_atom_to_that_site_now_A": 1.78, "Ag_to_that_A": 1.78, "over_the_lowest_form_eV": {"r²SCAN": 0.62}}, {"form": "D", "Ag": {"height_A": 0.3, "neighbours_A": {"Si": [2.52, 2.54, 2.6, 2.66, 2.72, 3.03], "Ni": [2.53, 2.57, 2.58]}, "next_atom_beyond_those_A": 3.43, "Voronoi_volume_A3": 16.2, "from_the_nearest_Si_site_A": 0.21, "Bader_charge_e": -0.16}, "emptiest_Si_site_before_it_was_emptied": {"height_A": 2.42, "neighbours_A": {"Ni": [2.29, 2.32, 2.34, 2.43], "Si": [2.64, 2.64, 2.65, 2.73, 2.74, 2.75]}, "next_atom_beyond_those_A": 3.61, "Voronoi_volume_A3": 14.0}, "nearest_atom_to_that_site_now_A": 2.34, "Ag_to_that_A": 3.46, "over_the_lowest_form_eV": {"r²SCAN": 0.63}}, {"form": "E", "Ag": {"height_A": 0.15, "neighbours_A": {"Si": [2.53, 2.55, 2.62, 2.66, 2.68], "Ni": [2.55, 2.56, 2.57]}, "next_atom_beyond_those_A": 3.38, "Voronoi_volume_A3": 16.7, "from_the_nearest_Si_site_A": 0.11, "Bader_charge_e": -0.19}, "emptiest_Si_site_before_it_was_emptied": {"height_A": 0.1, "neighbours_A": {"Ni": [2.27, 2.33, 2.35], "Si": [2.49, 2.56, 2.6, 2.61, 2.64, 2.89]}, "next_atom_beyond_those_A": 3.47, "Voronoi_volume_A3": 14.2}, "nearest_atom_to_that_site_now_A": 1.9, "Ag_to_that_A": 2.96, "host_atoms_well_off_their_sites": 1, "over_the_lowest_form_eV": {"r²SCAN": 0.67}}, {"form": "F", "Ag": {"height_A": 0.22, "neighbours_A": {"Si": [2.52, 2.58, 2.6, 2.6, 2.61], "Ni": [2.52, 2.53, 2.53]}, "next_atom_beyond_those_A": 3.52, "Voronoi_volume_A3": 16.2, "from_the_nearest_Si_site_A": 0.18, "Bader_charge_e": -0.22}, "emptiest_Si_site_before_it_was_emptied": {"height_A": 0.16, "neighbours_A": {"Ni": [2.28, 2.33, 2.39], "Si": [2.48, 2.56, 2.58, 2.59, 2.63, 2.89]}, "next_atom_beyond_those_A": 3.53, "Voronoi_volume_A3": 14.2}, "nearest_atom_to_that_site_now_A": 2.31, "Ag_to_that_A": 2.97, "over_the_lowest_form_eV": {"r²SCAN": 0.9}}], "main_hops": [{"hop": 1, "between_forms": ["F", "E"], "atoms_that_move_A": [["Ag", 3.04], ["Si", 0.98]], "Ag_at_the_top": {"height_A": 0.24, "neighbours_A": {"Si": [2.44, 2.52, 2.86, 2.89], "Ni": [2.46, 2.49, 2.64]}, "next_atom_beyond_those_A": 3.09, "Voronoi_volume_A3": 16.8, "Bader_charge_e": -0.07}, "top_over_its_two_ends_eV": {"r²SCAN": [0.49, 0.73]}, "top_over_the_lowest_form_eV": {"r²SCAN": 1.4}}, {"hop": 2, "between_forms": ["one that isn't listed", "D"], "atoms_that_move_A": [["Si", 2.64]], "Si_at_the_top": {"height_A": 2.14, "neighbours_A": {"Ni": [2.26, 2.33], "Si": [2.47, 2.78, 2.81], "Ag": [2.51]}, "next_atom_beyond_those_A": 3.13, "Voronoi_volume_A3": 16.9, "Bader_charge_e": 0.36}, "top_over_the_lowest_form_eV": {"r²SCAN": 1.4}}, {"hop": 3, "between_forms": ["one that isn't listed", "C"], "atoms_that_move_A": [["Si", 2.39]], "Si_at_the_top": {"height_A": 0.3, "neighbours_A": {"Ni": [2.13, 2.16]}, "next_atom_beyond_those_A": 2.65, "Voronoi_volume_A3": 17.2, "Bader_charge_e": 0.62}, "top_over_the_lowest_form_eV": {"r²SCAN": 1.4}}, {"hop": 4, "between_forms": ["one that isn't listed", "one that isn't listed"], "atoms_that_move_A": [["Si", 2.35]], "Si_at_the_top": {"height_A": 0.68, "neighbours_A": {"Ni": [2.16, 2.17]}, "next_atom_beyond_those_A": 2.54, "Voronoi_volume_A3": 17.7, "Bader_charge_e": 0.49}, "top_over_the_lowest_form_eV": {"r²SCAN": 1.45}}, {"hop": 5, "between_forms": ["D", "C"], "atoms_that_move_A": [["Si", 2.39]], "Si_at_the_top": {"height_A": 1.2, "neighbours_A": {"Ni": [2.15, 2.26], "Ag": [2.47]}, "next_atom_beyond_those_A": 2.75, "Voronoi_volume_A3": 17.1, "Bader_charge_e": 0.53}, "top_over_its_two_ends_eV": {"r²SCAN": [0.83, 0.84]}, "top_over_the_lowest_form_eV": {"r²SCAN": 1.46}}], "lowest_route_along_[001]": {"hops_in_a_repeat": 23, "repeat_A": {"[001]": 2.69, "[1-20]": 6.02}, "highest_hop": 5, "migration_barrier_eV": {"r²SCAN": 1.46, "PBEsol": 1.25, "RPBE": 1.33}}, "lowest_route_along_[1-20]": {"hops_in_a_repeat": 23, "repeat_A": {"[001]": 2.69, "[1-20]": 6.02}, "highest_hop": 5, "migration_barrier_eV": {"r²SCAN": 1.46, "PBEsol": 1.25, "RPBE": 1.33}}}], "result": {"in the perfect crystal": {"migration_barrier_eV": {"r²SCAN": 1.37, "PBEsol": 1.28, "RPBE": 1.18}}, "along [001]": {"migration_barrier_eV": {"r²SCAN": 1.46, "PBEsol": 1.25, "RPBE": 1.33}}, "along [1-20]": {"migration_barrier_eV": {"r²SCAN": 1.46, "PBEsol": 1.25, "RPBE": 1.33}}, "segregation_energy_eV_negative_if_bound": {"r²SCAN": -0.18, "PBEsol": -0.17, "RPBE": -0.52}, "easiest_top_over_the_lowest_state_in_the_perfect_crystal_eV": {"r²SCAN": 1.28, "PBEsol": 1.08, "RPBE": 0.8}, "easiest_direction_less_the_perfect_crystal_eV": {"r²SCAN": 0.09, "PBEsol": -0.03, "RPBE": 0.15}, "agreement": "In r²SCAN and RPBE the migration barrier is higher along the boundary. In PBEsol the difference is within 0.05 eV of zero. They span 0.18 eV, or 120% of the largest.", "with_the_segregation_energy_counted": {"about": "That difference plus the segregation energy is the change in the activation energy of the flux that this defect carries, while it's dilute and in equilibrium with the perfect crystal. A strongly bound one soon fills its sites, and then gains less. Another defect may carry more.", "easiest_direction_less_the_perfect_crystal_eV": {"r²SCAN": -0.09, "PBEsol": -0.2, "RPBE": -0.37}, "agreement": "The methods agree on the sign. In r²SCAN, PBEsol and RPBE that flux has a lower activation energy along the boundary. They span 0.28 eV, or 76% of the largest."}, "log10_rates": {"about": "The common logarithm of (kT/h) exp(−E/kT), per second, with that migration barrier as E. The prefactor is assumed, and entropies and correlation are left out, so it may be off by a few powers of ten. It's for a defect that is already there.", "at_100_C": {"easiest direction": {"r²SCAN": -6.8, "PBEsol": -4.0, "RPBE": -5.1, "spread": 2.8}, "perfect crystal": {"r²SCAN": -5.6, "PBEsol": -4.4, "RPBE": -3.0, "spread": 2.6}}, "at_400_C": {"easiest direction": {"r²SCAN": 2.2, "PBEsol": 3.8, "RPBE": 3.2, "spread": 1.6}, "perfect crystal": {"r²SCAN": 2.9, "PBEsol": 3.6, "RPBE": 4.3, "spread": 1.4}}}}, "structures": {"of": "Ag in place of Si, with one Si vacancy, at the boundary, relaxed in r²SCAN", "cell_A": [[10.7722, 0.0, 0.0], [5.3861, 12.0437, 0.0], [0.0, 0.0, 25.7388]], "boundary_at_z_A": 12.87, "symbols": "Ni Ni Ni Ni Ni Ni Ni Ni Ni Ni Ni Ni Ni Ni Si Si Si Si Si Si Si Si Si Si Si Si Si Si Si Si Si Si Si Si Si Si Si Si Si Si Si Si Ni Ni Ni Ni Ni Ni Ni Ni Ni Ni Ni Ni Ni Ni Ni Ni Ni Ni Ni Ni Ni Ni Ni Ni Ni Ni Ni Ni Ni Ni Ni Ni Ni Ni Ni Ni Ni Ni Ni Ni Ni Ni Ni Ni Ni Ni Ni Ni Ni Ni Ni Ni Ni Ni Ni Ni Ni Ni Ni Ni Ni Ni Ni Ni Ni Ni Ni Ni Ni Ni Si Si Si Si Si Si Si Si Si Si Si Si Si Si Si Si Si Si Si Si Si Si Si Si Si Si Si Si Si Si Si Si Si Si Si Si Si Si Si Si Si Si Si Si Si Si Si Si Si Si Si Si Si Si Si Si Si Si Si Si Si Si Si Si Si Si Si Si Si Si Si Si Si Si Si Si Si Si Si Si Si Si Si Si Si Si Si Si Si Si Si Si Si Si Si Si Si Si Si Si Si Si Si Si Si Si Si Si Si Si Si Si Si Si Si Si Si Si Si Si Si Si Si Si Si Si Si Si Si Si Si Si Si Si Si Si Si Si Ag", "lowest_form_A": [[2.7, 5.97, 0.09], [7.93, 6.08, 0.41], [4.0, 7.81, 1.36], [-0.06, 3.63, 1.92], [2.58, 9.78, 1.99], [2.78, 9.78, 24.13], [-0.1, 3.77, 24.14], [10.78, 11.99, 0.09], [16.01, 12.1, 0.41], [12.08, 13.83, 1.36], [8.02, 9.65, 1.92], [10.65, 15.8, 1.99], [10.86, 15.8, 24.13], [7.97, 9.79, 24.14], [1.38, 4.05, 0.1], [4.01, 4.06, 0.12], [-1.51, 4.12, 0.16], [4.1, 9.95, 0.28], [1.2, 1.73, 1.26], [6.46, 7.84, 1.29], [1.62, 7.74, 1.3], [3.99, 5.5, 23.76], [6.82, 5.53, 23.78], [1.36, 5.6, 23.8], [-1.44, 5.64, 23.81], [6.92, 7.82, 24.72], [3.88, 7.79, 24.83], [2.76, 2.06, 25.24], [9.46, 10.07, 0.1], [12.09, 10.08, 0.12], [6.57, 10.14, 0.16], [12.18, 15.97, 0.28], [9.27, 7.75, 1.26], [14.54, 13.86, 1.29], [9.7, 13.76, 1.3], [12.07, 11.52, 23.76], [14.9, 11.56, 23.78], [9.44, 11.62, 23.8], [6.64, 11.66, 23.81], [15.0, 13.84, 24.72], [11.96, 13.81, 24.83], [10.84, 8.08, 25.24], [0.0, 7.23, 3.02], [5.47, 7.24, 3.22], [2.66, 4.87, 4.16], [5.41, 10.85, 4.2], [2.7, 8.39, 5.48], [0.07, 2.37, 5.52], [0.01, 5.98, 6.65], [5.41, 5.97, 6.69], [5.41, 9.58, 7.79], [2.72, 3.58, 7.77], [0.03, 1.09, 9.08], [2.72, 7.1, 9.08], [-0.0, 4.75, 10.22], [5.43, 4.69, 10.27], [2.62, 2.25, 11.24], [5.42, 8.11, 11.34], [2.59, 5.92, 12.88], [-2.44, 5.84, 13.13], [1.36, 4.18, 14.24], [5.48, 8.45, 14.58], [2.88, 2.26, 14.9], [5.38, 4.89, 15.86], [-0.1, 4.79, 16.1], [2.73, 7.19, 16.98], [-0.03, 1.19, 17.08], [2.69, 3.66, 18.36], [5.32, 9.66, 18.3], [5.35, 6.07, 19.5], [-0.02, 6.1, 19.52], [-0.03, 2.47, 20.63], [2.68, 8.45, 20.63], [5.37, 10.94, 21.88], [2.67, 4.91, 21.94], [5.37, 7.29, 23.11], [-0.04, 7.33, 23.13], [8.09, 13.25, 3.01], [13.54, 13.26, 3.22], [10.74, 10.88, 4.16], [13.49, 16.88, 4.2], [10.76, 14.43, 5.48], [8.14, 8.39, 5.53], [8.1, 12.0, 6.63], [13.48, 11.98, 6.66], [13.49, 15.6, 7.75], [10.82, 9.59, 7.78], [8.1, 7.12, 9.11], [10.8, 13.15, 9.04], [8.13, 10.77, 10.19], [13.5, 10.73, 10.23], [10.8, 8.37, 11.3], [13.58, 14.24, 11.25], [10.79, 12.05, 12.82], [5.61, 12.27, 13.31], [9.38, 10.28, 14.19], [13.48, 14.46, 14.82], [10.83, 8.27, 14.86], [13.36, 10.86, 15.92], [8.02, 10.85, 16.1], [10.78, 13.24, 17.04], [8.02, 7.23, 17.02], [10.76, 9.67, 18.37], [13.39, 15.7, 18.38], [13.44, 12.08, 19.51], [8.07, 12.11, 19.55], [8.03, 8.48, 20.62], [10.75, 14.47, 20.64], [13.45, 16.98, 21.9], [10.75, 10.93, 21.95], [13.46, 13.31, 23.11], [8.04, 13.36, 23.14], [3.99, 5.64, 2.3], [1.37, 5.44, 2.31], [-1.4, 5.47, 2.36], [6.72, 5.47, 2.43], [4.03, 9.01, 3.6], [1.34, 3.0, 3.65], [4.01, 3.03, 3.69], [-1.32, 3.01, 3.74], [1.33, 6.62, 4.83], [-1.31, 6.6, 4.84], [4.05, 6.6, 4.89], [6.78, 6.6, 4.92], [4.04, 4.22, 5.99], [4.06, 10.19, 6.01], [1.38, 4.22, 6.0], [-1.32, 4.19, 6.01], [6.76, 7.77, 7.32], [1.38, 1.73, 7.29], [4.06, 7.77, 7.28], [1.38, 7.76, 7.27], [-1.34, 5.36, 8.43], [1.36, 5.35, 8.43], [6.75, 5.33, 8.48], [4.09, 5.32, 8.5], [6.73, 8.97, 9.71], [1.35, 2.94, 9.56], [4.11, 8.92, 9.68], [1.41, 8.95, 9.57], [1.39, 6.52, 10.89], [-1.35, 6.54, 10.95], [3.98, 6.35, 10.97], [6.85, 6.34, 11.0], [-1.48, 4.15, 11.82], [1.43, 4.18, 11.94], [1.34, 10.22, 11.93], [3.86, 7.83, 13.02], [1.46, 7.98, 13.09], [7.0, 7.86, 12.97], [1.43, 2.1, 13.17], [-1.07, 4.16, 14.17], [3.76, 4.3, 14.19], [1.38, 6.37, 15.17], [4.04, 6.66, 15.16], [6.8, 6.61, 15.14], [-1.36, 6.54, 15.27], [1.36, 3.02, 16.47], [4.04, 9.09, 16.35], [1.36, 9.02, 16.57], [6.66, 9.07, 16.47], [4.05, 5.44, 17.7], [6.69, 5.46, 17.7], [1.34, 5.46, 17.73], [-1.41, 5.46, 17.76], [1.36, 7.84, 18.84], [1.33, 1.84, 18.87], [4.0, 7.85, 18.82], [6.69, 7.86, 18.84], [-1.36, 4.3, 20.11], [4.01, 10.29, 20.1], [1.33, 4.29, 20.14], [4.02, 4.26, 20.16], [6.7, 6.69, 21.29], [4.03, 6.68, 21.3], [-1.35, 6.73, 21.33], [1.3, 6.71, 21.36], [-1.38, 3.1, 22.41], [4.04, 9.08, 22.41], [1.3, 3.09, 22.51], [4.03, 3.06, 22.51], [12.06, 11.66, 2.29], [9.45, 11.46, 2.31], [6.68, 11.49, 2.36], [14.8, 11.49, 2.43], [12.1, 15.04, 3.59], [9.42, 9.03, 3.66], [12.09, 9.04, 3.69], [6.77, 9.03, 3.75], [9.41, 12.65, 4.83], [6.77, 12.62, 4.84], [12.12, 12.62, 4.87], [14.86, 12.62, 4.9], [12.12, 10.23, 5.98], [12.13, 16.23, 5.99], [9.46, 10.23, 6.01], [6.75, 10.21, 6.04], [14.85, 13.76, 7.27], [9.45, 7.77, 7.3], [12.13, 13.79, 7.25], [9.44, 13.8, 7.27], [6.76, 11.36, 8.47], [9.44, 11.37, 8.42], [14.83, 11.35, 8.47], [12.16, 11.37, 8.45], [14.85, 14.96, 9.52], [9.43, 8.98, 9.59], [12.17, 14.98, 9.62], [9.44, 15.0, 9.62], [9.44, 12.56, 10.83], [6.7, 12.39, 11.06], [12.13, 12.54, 10.84], [14.96, 12.4, 10.99], [9.47, 10.28, 11.95], [10.67, 15.97, 12.38], [12.11, 14.0, 12.98], [9.46, 13.96, 12.99], [14.89, 13.97, 13.08], [9.36, 8.1, 13.12], [12.27, 16.34, 14.12], [6.93, 10.41, 14.07], [11.79, 10.33, 14.29], [9.51, 12.4, 15.17], [12.11, 12.65, 15.23], [14.85, 12.51, 15.19], [6.75, 12.62, 15.33], [9.42, 9.06, 16.48], [12.1, 15.1, 16.53], [9.47, 15.1, 16.59], [14.77, 15.02, 16.61], [12.1, 11.46, 17.73], [14.75, 11.45, 17.66], [9.42, 11.48, 17.75], [6.69, 11.48, 17.77], [9.42, 13.86, 18.87], [9.38, 7.87, 18.84], [12.09, 13.85, 18.88], [14.78, 13.87, 18.88], [6.7, 10.31, 20.08], [12.08, 16.32, 20.14], [9.41, 10.29, 20.15], [12.1, 10.28, 20.16], [14.79, 12.71, 21.29], [12.11, 12.69, 21.31], [6.73, 12.75, 21.34], [9.39, 12.72, 21.37], [6.7, 9.12, 22.4], [12.13, 15.1, 22.43], [9.38, 9.11, 22.5], [12.12, 9.07, 22.5], [4.16, 10.27, 12.51]], "top_of_the_easiest_route_A": [[2.7, 5.97, 0.09], [7.93, 6.08, 0.41], [4.0, 7.81, 1.36], [-0.06, 3.63, 1.92], [2.58, 9.78, 1.99], [2.78, 9.78, 24.13], [-0.1, 3.77, 24.14], [10.78, 11.99, 0.09], [16.01, 12.1, 0.41], [12.08, 13.83, 1.36], [8.02, 9.65, 1.92], [10.65, 15.8, 1.99], [10.86, 15.8, 24.13], [7.97, 9.79, 24.14], [1.38, 4.05, 0.1], [4.01, 4.06, 0.12], [-1.51, 4.12, 0.16], [4.1, 9.95, 0.28], [1.2, 1.73, 1.26], [6.46, 7.84, 1.29], [1.62, 7.74, 1.3], [3.99, 5.5, 23.76], [6.82, 5.53, 23.78], [1.36, 5.6, 23.8], [-1.44, 5.64, 23.81], [6.92, 7.82, 24.72], [3.88, 7.79, 24.83], [2.76, 2.06, 25.24], [9.46, 10.07, 0.1], [12.09, 10.08, 0.12], [6.57, 10.14, 0.16], [12.18, 15.97, 0.28], [9.27, 7.75, 1.26], [14.54, 13.86, 1.29], [9.7, 13.76, 1.3], [12.07, 11.52, 23.76], [14.9, 11.56, 23.78], [9.44, 11.62, 23.8], [6.64, 11.66, 23.81], [15.0, 13.84, 24.72], [11.96, 13.81, 24.83], [10.84, 8.08, 25.24], [0.01, 7.22, 3.01], [5.46, 7.23, 3.22], [2.66, 4.86, 4.14], [5.41, 10.85, 4.19], [2.68, 8.39, 5.48], [0.07, 2.36, 5.49], [0.02, 5.97, 6.62], [5.4, 5.94, 6.66], [5.42, 9.56, 7.74], [2.74, 3.56, 7.74], [0.03, 1.07, 9.01], [2.72, 7.1, 9.04], [0.08, 4.68, 10.17], [5.42, 4.69, 10.25], [2.64, 2.21, 11.25], [5.4, 8.28, 11.21], [2.69, 6.02, 12.92], [-2.39, 5.74, 12.8], [1.38, 4.2, 14.21], [5.25, 8.5, 14.87], [2.83, 2.24, 14.86], [5.37, 4.84, 15.87], [-0.03, 4.75, 16.08], [2.7, 7.18, 17.06], [-0.02, 1.2, 17.07], [2.7, 3.66, 18.36], [5.3, 9.69, 18.4], [5.36, 6.06, 19.52], [-0.02, 6.08, 19.56], [-0.03, 2.46, 20.62], [2.67, 8.44, 20.65], [5.37, 10.96, 21.9], [2.67, 4.9, 21.96], [5.38, 7.29, 23.11], [-0.04, 7.33, 23.14], [8.09, 13.25, 3.01], [13.54, 13.25, 3.22], [10.74, 10.88, 4.14], [13.49, 16.87, 4.19], [10.78, 14.4, 5.48], [8.15, 8.39, 5.48], [8.11, 11.99, 6.62], [13.47, 11.97, 6.66], [13.49, 15.59, 7.75], [10.79, 9.6, 7.77], [8.12, 7.09, 9.01], [10.78, 13.13, 9.08], [8.09, 10.73, 10.22], [13.51, 10.73, 10.24], [10.8, 8.27, 11.23], [13.58, 14.2, 11.23], [10.76, 12.08, 12.99], [5.51, 12.07, 13.25], [9.37, 10.12, 14.22], [13.48, 14.45, 14.79], [11.02, 8.31, 14.9], [13.42, 10.91, 15.91], [7.99, 10.82, 16.09], [10.76, 13.21, 17.0], [8.02, 7.24, 17.14], [10.78, 9.69, 18.38], [13.38, 15.68, 18.36], [13.43, 12.09, 19.52], [8.07, 12.1, 19.54], [8.05, 8.49, 20.65], [10.75, 14.47, 20.64], [13.45, 16.97, 21.9], [10.75, 10.93, 21.96], [13.46, 13.32, 23.11], [8.04, 13.36, 23.13], [3.98, 5.64, 2.28], [1.37, 5.44, 2.3], [-1.4, 5.47, 2.36], [6.72, 5.47, 2.42], [4.02, 9.01, 3.59], [1.34, 3.0, 3.64], [4.02, 3.02, 3.69], [-1.32, 3.01, 3.73], [1.33, 6.62, 4.82], [-1.31, 6.59, 4.83], [4.04, 6.59, 4.87], [6.78, 6.59, 4.9], [4.05, 4.2, 5.97], [4.05, 10.19, 5.99], [1.38, 4.2, 5.99], [-1.32, 4.18, 6.0], [6.77, 7.74, 7.24], [1.39, 1.73, 7.25], [4.06, 7.75, 7.26], [1.37, 7.76, 7.28], [-1.31, 5.33, 8.43], [1.39, 5.34, 8.4], [6.74, 5.31, 8.48], [4.09, 5.31, 8.48], [6.76, 8.89, 9.55], [1.4, 2.91, 9.52], [4.06, 8.94, 9.59], [1.38, 8.97, 9.6], [1.41, 6.5, 10.87], [-1.33, 6.5, 10.87], [4.05, 6.43, 10.93], [6.85, 6.43, 10.94], [-1.38, 4.06, 11.76], [1.52, 4.19, 11.93], [2.59, 9.97, 12.34], [3.99, 7.98, 12.97], [1.39, 7.95, 13.01], [1.35, 2.06, 13.14], [4.12, 10.38, 14.13], [-1.17, 4.28, 14.18], [3.78, 4.3, 14.16], [1.39, 6.37, 15.16], [3.98, 6.61, 15.19], [6.73, 6.71, 15.33], [1.39, 3.02, 16.47], [3.96, 9.08, 16.58], [1.39, 9.06, 16.62], [6.66, 9.03, 16.62], [4.06, 5.43, 17.7], [6.7, 5.46, 17.7], [1.31, 5.45, 17.75], [-1.38, 5.47, 17.71], [1.33, 7.83, 18.87], [1.34, 1.85, 18.86], [4.0, 7.83, 18.89], [6.69, 7.87, 18.91], [-1.38, 4.3, 20.09], [3.98, 10.3, 20.16], [1.34, 4.28, 20.15], [4.01, 4.26, 20.16], [6.71, 6.69, 21.3], [4.02, 6.66, 21.32], [-1.36, 6.73, 21.34], [1.3, 6.69, 21.37], [-1.38, 3.11, 22.4], [4.05, 9.08, 22.43], [1.3, 3.09, 22.5], [4.04, 3.05, 22.51], [12.06, 11.66, 2.29], [9.45, 11.46, 2.3], [6.68, 11.49, 2.36], [14.8, 11.49, 2.42], [12.1, 15.03, 3.59], [9.42, 9.02, 3.64], [12.09, 9.04, 3.69], [6.76, 9.03, 3.73], [9.41, 12.64, 4.82], [6.78, 12.61, 4.83], [12.12, 12.61, 4.87], [14.85, 12.61, 4.89], [12.11, 10.22, 5.98], [12.14, 16.21, 5.99], [9.46, 10.22, 6.0], [6.76, 10.2, 6.0], [14.83, 13.76, 7.23], [9.46, 7.76, 7.26], [12.12, 13.77, 7.28], [9.46, 13.78, 7.28], [6.77, 11.34, 8.41], [9.43, 11.37, 8.44], [14.82, 11.33, 8.45], [12.15, 11.35, 8.49], [14.85, 14.92, 9.51], [9.44, 8.94, 9.6], [12.16, 14.95, 9.64], [9.44, 14.98, 9.63], [9.5, 12.46, 10.92], [6.67, 12.5, 10.89], [12.1, 12.43, 10.93], [14.94, 12.38, 10.94], [6.52, 10.21, 11.83], [9.56, 10.1, 11.98], [10.74, 15.99, 12.37], [12.1, 14.01, 12.96], [9.46, 13.99, 12.98], [14.93, 14.0, 13.05], [9.27, 7.38, 14.07], [12.33, 16.44, 14.11], [6.84, 10.25, 14.22], [11.83, 10.32, 14.16], [9.47, 12.36, 15.12], [12.06, 12.64, 15.16], [14.84, 12.63, 15.25], [6.74, 12.6, 15.31], [9.43, 9.0, 16.44], [12.1, 15.08, 16.5], [9.45, 15.07, 16.56], [14.76, 15.08, 16.6], [12.1, 11.47, 17.72], [14.76, 11.49, 17.72], [9.41, 11.45, 17.74], [6.69, 11.47, 17.78], [9.43, 13.85, 18.85], [9.41, 7.86, 18.86], [12.07, 13.85, 18.86], [14.77, 13.88, 18.87], [6.71, 10.31, 20.13], [12.08, 16.31, 20.14], [9.41, 10.3, 20.15], [12.1, 10.28, 20.17], [14.78, 12.72, 21.3], [12.1, 12.7, 21.32], [6.72, 12.75, 21.33], [9.39, 12.72, 21.37], [6.7, 9.13, 22.42], [12.12, 15.1, 22.42], [9.38, 9.11, 22.51], [12.11, 9.07, 22.52], [7.07, 7.94, 13.1]]}, "run_times": ["search for forms and paths on the learned potential PET-MAD (251 atoms): 16,002 s on 16 vCPUs (AMD EPYC).", "r²SCAN relaxations of forms, paths and saddles in the DFT code, 17 runs (251 atoms): 11 to 123 s each on one H100.", "force constants on the learned potential PET-MAD, from which DFT's optimiser starts, 15 runs (251 atoms): 84 to 1,064 s each on 8 vCPUs (AMD EPYC, Intel Xeon).", "search for forms and paths on the learned potential PET-MAD, 13 runs (95 to 251 atoms): 3 to 637 s each on 8 vCPUs (AMD EPYC, Intel Xeon).", "r²SCAN single point, with a search for lower electronic states, in the DFT code, 13 runs (251 to 324 atoms): 53 to 68 s each on one H100.", "PBEsol stresses of the perfect crystal, for its lattice, in the DFT code (3 atoms): 6 s on 16 vCPUs (AMD EPYC).", "PBEsol single point, with a search for lower electronic states, in the DFT code, 4 runs (251 atoms): 31 to 43 s each on one H100.", "RPBE stresses of the perfect crystal, for its lattice, in the DFT code (3 atoms): 6 s on 16 vCPUs (AMD EPYC).", "RPBE single point, with a search for lower electronic states, in the DFT code, 4 runs (251 atoms): 31 to 40 s each on one H100.", "r²SCAN single point, with a search for lower electronic states, in the DFT code (252 atoms): 59 s on one H200.", "PBEsol single point, with a search for lower electronic states, in the DFT code (252 atoms): 736 s on 16 vCPUs (AMD EPYC).", "RPBE single point, with a search for lower electronic states, in the DFT code (252 atoms): 974 s on 16 vCPUs (AMD EPYC).", "r²SCAN relaxations of forms, paths and saddles in the DFT code, 5 runs (95 atoms): 263 to 418 s each on 8 vCPUs (AMD EPYC 9755).", "r²SCAN single point, with a search for lower electronic states, in the DFT code, 9 runs (95 to 96 atoms): 437 to 668 s each on 8 vCPUs (AMD EPYC, AMD EPYC 9755).", "PBEsol single point, with a search for lower electronic states, in the DFT code, 4 runs (95 to 96 atoms): 212 to 260 s each on 8 vCPUs (AMD EPYC, AMD EPYC 9755).", "RPBE single point, with a search for lower electronic states, in the DFT code, 4 runs (95 to 96 atoms): 197 to 306 s each on 8 vCPUs (AMD EPYC, AMD EPYC 9755).", "r²SCAN relaxation (95 atoms): 91 s on 8 vCPUs (AMD EPYC 9755).", "r²SCAN relaxation (323 atoms): 14 s on one H100."]}